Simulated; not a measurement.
{"formula": "CuSO4", "space_group": "Pnma", "property": "orbital make-up of the electronic states", "method": {"name": "r²SCAN, with Löwdin's projections of the states", "program": "our DFT code", "known_error": "In our tests on 61 crystals, our DFT code and VASP agreed within 0.05 eV on a centre and 1 point on a share nine times in ten, but another choice of orbitals often changes a share by 10 to 60% of itself, and typically moves a centre by 0.1 eV, or by 0.3 for an early metal's d and 0.7 for a metal's p."}, "notes": ["Our DFT code projects the states on free atoms' orbitals, made orthogonal by Löwdin's method, and our own script averages over energy, so counts and shares are approximate.", "A shell's centre is the mean energy of the middle 80% of its filled states, over all its element's atoms, and its marks are the means around their 10% and 90% points. Its count includes its share of the bonds, so a formally empty shell has one too.", "What a shell has below the lowest energy that is counted, as in the 2s bands of N, O and F, is left out, so its count can be short.", "Energies are from the valence-band top, and states are counted down to −12 eV. A shell may have gaps between its marks, so its centre is a mean and needn't be a level. Weight in a distant band can pull a mark far out, and the centre too.", "The shares of the highest filled and the lowest empty state are means over any states that are degenerate with them. Those within 0.3 eV can differ, since a flatter band nearby can outweigh that state.", "The rest of the states lies in shells that aren't named, such as most elements' outer s, or in no orbital, as between the atoms. Most metals' empty p shells aren't projected on, so their neighbours' counts and shares take in part of that weight.", "The remaining notes are on the crystal's structure and ground state.", "r²SCAN can choose the wrong magnetic order, or give one to a crystal that really has none."], "caution": "The crystal's structure or ground state is in some doubt; see the notes after the results.", "values": {"filled_shells": {"Cu 3d": {"electrons_per_atom": 9.2, "centre_eV": -2.01, "lower_mark_eV": -4.6, "upper_mark_eV": -0.6}, "S 3p": {"electrons_per_atom": 1.2, "centre_eV": -7.1, "lower_mark_eV": -8.3, "upper_mark_eV": -3.6}, "O 2p": {"electrons_per_atom": 4.9, "centre_eV": -3.95, "lower_mark_eV": -8.2, "upper_mark_eV": -1.0}}, "shares_within_0.3_eV_of_the_valence_band_top_percent": {"Cu 3d": 61, "O 2p": 35, "S 3p": 1, "the rest": 3}, "shares_within_0.3_eV_of_the_conduction_band_bottom_percent": {"Cu 3d": 68, "O 2p": 25, "S 3p": 1, "the rest": 6}, "shares_of_the_highest_filled_state_percent": {"Cu 3d": 55, "O 2p": 42, "the rest": 3}, "shares_of_the_lowest_empty_state_percent": {"Cu 3d": 73, "O 2p": 19, "S 3p": 2, "the rest": 6}}, "structure": {"cell": {"a": 8.385, "b": 6.662, "c": 4.878}, "sites": [["Cu", "4a", 0, 0, 0], ["S", "4c", 0.1837, 0.25, 0.447], ["O", "4c", 0.1305, 0.25, 0.7304], ["O", "4c", 0.3662, 0.25, 0.4332], ["O", "8d", 0.1334, 0.0651, 0.3059]], "relaxed_in": "r²SCAN", "starting_structure": "a measured one from the Crystallography Open Database"}, "ground_state": {"method": "r²SCAN", "program": "our DFT code", "energy_above_hull_meV_per_atom": 0, "magnetic_order": "antiferromagnetic"}, "notes_on_the_results": {"notes": ["The remaining notes are on the crystal's structure and ground state.", "Without a U, the gap in r²SCAN of a compound with moments on an open d shell can be several times too narrow."]}, "run_times": {"this_property": ["Our DFT code, r²SCAN single point with density of states (24 atoms, 60 k-points, 756-point k-mesh for the density of states, spin-polarised): 1.9 min on 16 vCPUs (Intel Xeon)."]}}